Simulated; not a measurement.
{"material": "5 layers of BN, stacked as Ab Ba Ac Cb Bc", "series": ["5 layers of BN: the stacking changes"], "method": "Plane-wave PAW DFT in VASP, with static nuclei and a dipole correction, for a free-standing stack. It's relaxed in r²SCAN+rVV10 at 550 eV and 15×15 k-points, and again in each of rev-vdW-DF2, optB86b-vdW and LDA, on that method's own lattice. The lattice is the lone layer's. HSE06-D3(BJ) gives single points on the r²SCAN+rVV10 structures, at 450 eV and 12×12 k-points. Levels are generalised Kohn–Sham ones, on the mesh and the lines of symmetry, or for HSE06 on its mesh and at the main method's edges and valleys. Spin–orbit coupling is left out unless it's named, and starts with spin were tried in r²SCAN+rVV10. Each layer's type of structure is assumed, and it may never have been made in that form. The stacking is chosen, and keeps its threefold symmetry. It needn't be the lowest. The FFT grids are set by hand, so that compared runs share them, and VASP warns wherever one is under its accurate size.", "definitions": "A stacking's letters are its planes' sites from the bottom, with capitals for the anions and a space between layers. Two layers are parallel if the sites run the same way from the first plane of each to its second. The binding energy is against the layers alone on the same lattice, per area of one interface, and a spacing is between the facing planes of atoms. The potential's step is the electrostatic potential in the vacuum above less that below, and so is positive where the dipole points up. An electron's vacuum level is that much higher below than above. The polarisation is the dipole per area, which is ε₀ times the step. The moved electrons are those that cross the middle of a gap as the layers are put together.", "known_errors": ["Against measurements, r²SCAN+rVV10's mean absolute error, as a share of their mean, is 16% for the steps of BN's and four dichalcogenides' parallel stacks of 2 to 6 layers (chiefly Wang et al., arXiv:2108.07659, and Cao et al., arXiv:2407.20303; 14 values, mostly too low; 18% in changes between like cases, with 13 of 16 the right way; mark met); 0.3% for hexagonal layers' lattice constants, against their bulk crystals' (11 values, mostly too high; 2.2% in changes between like cases, with 53 of 53 the right way; mark met); 1.6% for the distances between layers' middles, against their bulk crystals' (13 values, mostly too high; 3.4% in changes between like cases, with 67 of 67 the right way; mark met). The marks are our own, and were set beforehand.", "r²SCAN+rVV10's steps are 10% off measured ones in bilayers and 20% in thicker stacks, for BN and dichalcogenides. It puts MoS₂'s above those of WS₂, MoSe₂ and WSe₂, where the one study of all four puts it lowest.", "The LDA has no long-range dispersion. Its binding energies in an early sample of bilayers differ from r²SCAN+rVV10's by 34% (144 cases, mostly below, and 50% at worst).", "Band edges and gaps weren't checked against measurements. These methods' gaps, HSE06's included, are usually under a free layer's quasiparticle gap."], "layers": [{"layer": "BN", "structure": "a flat honeycomb", "r²SCAN+rVV10": {"own_lattice_constant_A": 2.498, "strain_percent": 0.0, "size_of_its_own_step_V": 0.0}}], "each_layer_against_the_one_below": ["antiparallel", "parallel", "parallel", "antiparallel"], "lattice_constant_A": {"r²SCAN+rVV10": 2.498, "rev-vdW-DF2": 2.509, "optB86b-vdW": 2.51, "LDA": 2.489}, "binding_energy_meV_per_A2": {"r²SCAN+rVV10": 21.43, "LDA": 10.14}, "spacings_from_the_bottom_A": {"r²SCAN+rVV10": [3.285, 3.261, 3.265, 3.289], "rev-vdW-DF2": [3.284, 3.259, 3.262, 3.288], "optB86b-vdW": [3.271, 3.247, 3.251, 3.275], "LDA": [3.247, 3.229, 3.234, 3.253]}, "potential's_step_mV": {"r²SCAN+rVV10": 249.3, "rev-vdW-DF2": 284.2, "optB86b-vdW": 293.5, "LDA": 297.7, "HSE06-D3(BJ)": 236.5}, "methods_agree_on_its_sign": "yes", "polarisation_pC_per_m": {"r²SCAN+rVV10": 2.207, "rev-vdW-DF2": 2.516, "optB86b-vdW": 2.599, "LDA": 2.636, "HSE06-D3(BJ)": 2.094}, "rise_of_the_mean_potential_at_the_atoms_from_each_layer_to_the_next_mV": {"r²SCAN+rVV10": [27.0, 123.2, 121.5, -22.5], "rev-vdW-DF2": [30.7, 139.7, 138.0, -24.3], "rev-vdW-DF2 with spin–orbit coupling": [30.7, 139.7, 138.0, -24.3], "optB86b-vdW": [26.0, 143.7, 142.9, -19.2], "LDA": [19.6, 145.4, 145.3, -12.8], "HSE06": [23.3, 116.2, 116.0, -18.6]}, "electrons_moved_up_across_each_gap_1e12_per_cm2": {"r²SCAN+rVV10": [-0.15, -3.23, -3.22, 0.17]}, "gap_eV": {"r²SCAN+rVV10": 4.655, "rev-vdW-DF2": 4.008, "rev-vdW-DF2 with spin–orbit coupling": 4.008, "optB86b-vdW": 4.015, "LDA": 3.869, "HSE06": 5.398}, "valence_and_conduction_edges_against_the_vacuum_above_eV": {"r²SCAN+rVV10": [-5.845, -1.19], "rev-vdW-DF2": [-5.756, -1.747], "rev-vdW-DF2 with spin–orbit coupling": [-5.756, -1.747], "optB86b-vdW": [-5.715, -1.7], "LDA": [-5.836, -1.967], "HSE06": [-6.389, -0.991]}, "their_places": {"r²SCAN+rVV10": ["0.95 of the way from Γ to K, with 61%, 38%, 1%, 0% and 0% on the layers from the bottom", "M, with 1%, 8%, 23%, 45% and 23% on the layers from the bottom"], "rev-vdW-DF2 with spin–orbit coupling": ["0.95 of the way from Γ to K, with 63%, 37%, 1%, 0% and 0% on the layers from the bottom", "M, with 1%, 6%, 21%, 46% and 26% on the layers from the bottom"], "HSE06": ["0.95 of the way from Γ to K, with 61%, 38%, 1%, 0% and 0% on the layers from the bottom", "M, with 1%, 8%, 23%, 44% and 24% on the layers from the bottom"]}, "r²SCAN+rVV10_structure": {"cell_A": [[2.1632, -1.2489, 0.0], [2.1632, 1.2489, 0.0], [0.0, 0.0, 27.0]], "fractional_positions": {"N": "0.0000 0.0000 0.2574; 0.3333 0.3333 0.3791; 0.0000 0.0000 0.4999; 0.6667 0.6667 0.6208; 0.3333 0.3333 0.7427", "B": "0.3333 0.3333 0.2575; 0.0000 0.0000 0.3791; 0.6667 0.6667 0.4999; 0.3333 0.3333 0.6208; 0.6667 0.6667 0.7426"}}, "run_times": ["r²SCAN+rVV10 relaxation in VASP, 3 runs (2 atoms): 38 to 86 s each on 8 vCPUs (AMD EPYC).", "r²SCAN+rVV10 relaxation in VASP (10 atoms): 572 s on 16 vCPUs (AMD EPYC).", "r²SCAN+rVV10 single point and bands in VASP (10 atoms): 186 s on 32 vCPUs (AMD EPYC).", "rev-vdW-DF2 relaxation in VASP, 3 runs (2 to 10 atoms): 40 to 398 s each on 8 vCPUs (AMD EPYC).", "rev-vdW-DF2 single point and bands in VASP (10 atoms): 79 s on 16 vCPUs (AMD EPYC).", "rev-vdW-DF2 single point and bands with spin–orbit coupling in VASP (10 atoms): 345 s on 32 vCPUs (Intel Xeon).", "optB86b-vdW relaxation in VASP, 3 runs (2 to 10 atoms): 53 to 392 s each on 8 vCPUs (AMD EPYC).", "optB86b-vdW single point and bands in VASP (10 atoms): 146 s on 16 vCPUs (AMD EPYC).", "LDA relaxation in VASP, 3 runs (2 to 10 atoms): 17 to 242 s each on 8 vCPUs (AMD EPYC).", "LDA single point and bands in VASP (10 atoms): 67 s on 16 vCPUs (AMD EPYC).", "r²SCAN+rVV10 single points with spin in VASP (10 atoms): 603 s on 16 vCPUs (AMD EPYC).", "r²SCAN+rVV10 single points of the layers, together and alone, in VASP (10 atoms): 350 s on 16 vCPUs (AMD EPYC).", "HSE06-D3(BJ) single point in VASP (10 atoms): 543 s on 32 vCPUs (Intel Xeon)."]}